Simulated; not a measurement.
{"material": "amorphous SiO₂/largely crystalline HfO₂ with an oxide layer of 50% Gd and 50% La, at 10.9×10¹⁴ cations/cm²", "family": "thinner and thicker dipole layers between amorphous silica and largely crystalline hafnia", "design": {"dopant": "Gd", "codopant": "La", "share": 50, "cations": 12}, "added_cations_1e14_per_cm2": {"Gd": 5.44, "La": 5.44}, "method": "Learned potentials made this structure. NEP89 quenched the two films, and PET-MAD relaxed them, and then, with every mass set to 25 u, melted the middle of the stack at 5000 K, held it at 3200 K for 4.5 ps, cooled it to 1400 K in 9 ps and then to 100 K, and relaxed it. r²SCAN in VASP at 420 eV (PAW, Γ point, dipole correction) then relaxed it for up to 12 steps, towards 0.12 eV/Å. Atoms tagged 0 stayed where the potentials put them, and those tagged 2 moved as one body. A threshold shift is the vacuum step of a blank, which is the same stack with a layer of HfO₂, less this stack's. The learned potential is poor for open 4f shells, so it melted Y in place of Gd, and only the DFT relaxation tells the two apart. There Gd is trivalent, with its 4f electrons held in the core, so their levels are left out of the gap. Our DFT code has no PAW file of Eu, Gd or Yb with 4f in the core, so VASP calculated these cells. The undoped ones are our DFT code's. The blank's layer has as many cations as this one. What HSE06 adds to the blank is taken from a blank with eight. No cell was tested for whether bonds still join the silica to the hafnia.", "check_against_measurements": "At this dose the method failed its check. With La, Al and Y, mean shifts from the blank were 0.37 V off, where predicting no shift gives 0.29, though the three came out in the measured order. From the stack with no layer, which wasn't the check's zero, they were 0.20 V off. The measured values were interpolated or scaled from other doses, and the other elements and quantities are unchecked at this one. Measured with Gd alone, in other stacks: about −0.35 V from a cap of unknown dose, though +0.11 V without the gate's silicon overlayer (Caraveo-Frescas et al., Applied Physics Letters, 2012). Measured with La alone, in other stacks: −55 mV for each 10¹⁴/cm² (Suarez-Segovia et al., IEEE Electron Device Letters), and −0.35 V from a cap of unknown dose (Sato et al., VLSI Symposium 2008).", "limits": "There is no silicon channel, gate metal or fixed charge, and the layer was put at the interface by hand. The potentials have no explicit long-range electrostatics. PET-MAD's energies favour large dipoles more than r²SCAN's do, so it probably exaggerates differences between layers. The slab's free faces can set its gap. The melt's height is fixed by an assumed volume for each oxide, which the added thickness mostly repeats.", "note": "This is one small glass. Its step scatters from glass to glass by 0.6 to 1.2 V, depending on the layer, so only the mean of many is a prediction. A state's shares are of its weight inside VASP's PAW spheres, and another division would give other shares.", "zero_of_the_shifts": "The blank only adds HfO₂ to HfO₂, which should shift nothing, yet its vacuum step lies 0.41 ± 0.05 V from that of the stack with no layer, for an unknown cause. So the zero of these shifts is unsure by about that much, and those from the blank were mostly more negative than the measured ones.", "threshold_shift_of_all_cells_V": {"mean": -0.717, "standard_error": 0.077, "cells": 127, "mean_from_the_stack_with_no_layer": -0.307}, "r2SCAN": {"vacuum_step_hafnia_less_silica_eV": -0.725, "slab_gap_eV": 3.511, "highest_filled_state_shares": {"O": 0.93, "Si": 0.0, "Hf": 0.02, "La": 0.02, "Gd": 0.03}, "lowest_empty_state_shares": {"O": 0.2, "Si": 0.01, "Hf": 0.21, "La": 0.21, "Gd": 0.38}, "threshold_shift_V": -1.165, "largest_force_left_eV_per_angstrom": 0.154, "dopants": {"Gd": {"effective_coordination_number": 5.54, "oxygen_bond_angstrom": 2.314, "share_of_its_oxygens_on_Si": 0.43, "share_of_its_oxygens_on_Hf": 0.57}, "La": {"effective_coordination_number": 5.01, "oxygen_bond_angstrom": 2.402, "share_of_its_oxygens_on_Si": 0.27, "share_of_its_oxygens_on_Hf": 0.69}}, "Si_O_Si_bridges": 42, "oxygens_on_one_Si": 12, "O_O_bonds": 0}, "structure_from_the_learned_potentials": {"cell_angstrom": [10.5, 10.5, 31.0], "elements": "O Si O O O O O O Si Si O O O Si O O O Si O O Si O O O Si Si O Si Si Si Si O O O O O O Si Si O Si O Si O O O O O Si Si O O O Si O O O Si O O Si O Si O O Si Si O O O O O Hf O O O Hf O O O O O O O O O Hf O Hf O O O O O O O Hf O O O O O Hf O Hf O O O Hf O Hf Hf Hf O O O Hf O Hf Hf O O O Hf Hf O Hf O Hf O O Hf O O O Hf O Hf Hf Hf O Hf O O La O La O Gd Gd O O O O O O La La La Gd La O Gd O O O O O O Gd O O O Gd", "tags": "110000110001111101010001101100011000100010010101110001001001010101101000212111222211222212122122111221111212222212121111211221222122111112122111111111111111111111111111111111", "positions_angstrom": [[6.48, 5.033, 12.522], [0.7, 1.265, 9.47], [7.84, 9.416, 5.85], [8.157, 5.403, 7.64], [1.144, 0.239, 6.097], [3.814, 4.537, 5.838], [8.239, 8.922, 12.341], [6.522, 0.954, 10.002], [5.002, 1.686, 6.373], [2.759, 5.348, 6.8], [5.724, 2.92, 5.627], [3.282, 5.724, 19.398], [4.155, 10.063, 9.661], [4.362, 2.573, 11.878], [8.634, 3.749, 11.998], [5.958, 7.495, 12.412], [7.448, 3.324, 9.148], [8.118, 5.208, 12.65], [1.737, 1.59, 8.219], [3.79, 1.03, 11.702], [8.158, 5.497, 6.012], [0.932, 2.723, 5.899], [3.029, 6.828, 6.219], [9.556, 4.828, 9.918], [9.351, 7.851, 11.718], [9.995, 9.21, 8.903], [9.855, 8.451, 10.315], [10.098, 3.874, 11.139], [6.322, 9.556, 6.416], [4.019, 7.942, 6.835], [8.679, 4.283, 8.69], [5.295, 5.838, 10.223], [8.554, 6.448, 11.649], [1.177, 5.092, 6.699], [6.14, 9.698, 8.034], [0.122, 8.522, 5.854], [0.619, 4.518, 12.16], [4.744, 5.787, 8.697], [5.435, 4.437, 6.081], [9.903, 0.354, 8.952], [5.372, 6.064, 11.861], [5.652, 0.36, 5.756], [0.051, 3.935, 6.477], [3.147, 3.394, 12.421], [9.838, 3.474, 7.872], [5.069, 3.007, 10.424], [8.956, 8.503, 7.89], [1.616, 0.292, 10.413], [3.091, 10.32, 10.867], [6.11, 2.393, 9.321], [4.578, 7.365, 8.271], [5.369, 8.294, 6.003], [9.338, 4.465, 5.523], [6.625, 8.884, 12.012], [8.583, 6.984, 5.612], [2.973, 9.179, 6.744], [0.112, 2.468, 10.413], [1.333, 9.26, 6.701], [5.412, 1.902, 7.918], [3.974, 5.95, 12.584], [9.041, 8.372, 6.268], [6.486, 8.936, 10.415], [1.845, 1.586, 6.6], [0.012, 3.459, 15.647], [5.596, 4.886, 7.644], [2.286, 5.251, 16.182], [5.777, 10.059, 9.523], [3.397, 1.702, 6.19], [3.079, 9.178, 12.004], [3.217, 5.222, 8.383], [0.969, 8.95, 8.258], [6.674, 5.241, 5.383], [6.619, 7.719, 25.191], [5.769, 7.541, 17.748], [0.075, 5.98, 25.564], [2.876, 3.951, 15.423], [1.191, 10.102, 19.065], [9.462, 2.564, 21.964], [2.517, 9.476, 25.612], [5.322, 9.468, 25.561], [2.835, 4.221, 23.788], [0.116, 4.232, 23.601], [3.675, 9.615, 21.934], [5.556, 0.103, 18.663], [2.517, 5.971, 25.605], [8.091, 0.722, 23.8], [6.617, 0.719, 25.188], [7.763, 9.473, 25.617], [3.607, 4.068, 20.609], [0.122, 0.723, 23.604], [10.388, 0.121, 15.87], [0.067, 2.484, 25.555], [2.841, 0.721, 23.796], [9.522, 4.012, 19.585], [5.372, 7.713, 23.602], [8.094, 7.726, 23.806], [1.851, 0.039, 15.922], [1.048, 6.166, 21.181], [4.264, 3.097, 19.05], [5.365, 4.218, 23.595], [2.511, 2.475, 25.606], [10.486, 7.904, 12.84], [2.763, 7.105, 20.725], [6.392, 8.416, 20.574], [2.514, 0.827, 21.644], [0.124, 7.737, 23.612], [2.754, 8.862, 14.838], [8.088, 4.227, 23.794], [3.955, 5.97, 24.078], [7.758, 2.473, 25.606], [9.206, 5.976, 24.09], [1.368, 4.225, 25.184], [5.159, 5.743, 18.204], [5.37, 0.715, 23.6], [0.802, 1.008, 20.652], [5.32, 5.964, 25.556], [4.184, 1.358, 17.89], [5.485, 2.27, 16.789], [10.098, 7.671, 21.315], [9.248, 0.731, 21.041], [5.316, 2.471, 25.553], [9.23, 9.431, 21.962], [1.89, 1.283, 17.654], [1.373, 7.726, 25.194], [1.368, 0.725, 25.189], [1.282, 8.657, 20.526], [3.957, 9.472, 24.083], [7.763, 5.969, 25.615], [9.201, 2.476, 24.081], [9.119, 5.913, 21.996], [0.073, 9.484, 25.575], [3.952, 2.472, 24.076], [3.662, 2.404, 21.909], [1.753, 9.058, 17.464], [3.182, 0.453, 19.785], [9.192, 1.875, 15.49], [3.972, 5.96, 21.884], [6.613, 4.22, 25.183], [4.908, 9.626, 20.254], [9.21, 9.476, 24.095], [2.842, 7.724, 23.799], [10.404, 4.294, 21.315], [7.6, 1.224, 20.207], [1.66, 3.644, 20.444], [6.664, 6.461, 21.627], [3.63, 6.106, 16.668], [7.874, 8.694, 18.402], [8.947, 7.589, 16.558], [3.794, 8.353, 17.01], [1.382, 3.063, 13.754], [8.591, 5.613, 14.121], [1.339, 6.12, 15.119], [7.589, 2.888, 14.738], [6.062, 10.135, 12.813], [8.854, 7.387, 19.865], [5.924, 5.063, 19.971], [9.214, 8.981, 14.758], [7.254, 2.96, 18.729], [5.493, 3.776, 15.103], [9.796, 5.598, 15.907], [2.189, 7.166, 13.138], [2.375, 1.143, 14.363], [4.056, 10.416, 13.735], [9.73, 10.165, 19.195], [6.417, 4.749, 17.132], [3.963, 10.482, 16.36], [3.751, 8.311, 19.376], [9.897, 1.798, 13.56], [7.939, 0.268, 14.794], [7.631, 1.567, 13.002], [5.477, 2.309, 13.055], [9.055, 2.272, 17.517], [1.21, 5.044, 17.396], [0.515, 3.144, 18.164]]}, "structure_after_r2SCAN": {"cell_angstrom": [10.5, 10.5, 31.0], "elements": "O Si O O O O O O Si Si O O O Si O O O Si O O Si O O O Si Si O Si Si Si Si O O O O O O Si Si O Si O Si O O O O O Si Si O O O Si O O O Si O O Si O Si O O Si Si O O O O O Hf O O O Hf O O O O O O O O O Hf O Hf O O O O O O O Hf O O O O O Hf O Hf O O O Hf O Hf Hf Hf O O O Hf O Hf Hf O O O Hf Hf O Hf O Hf O O Hf O O O Hf O Hf Hf Hf O Hf O O La O La O Gd Gd O O O O O O La La La Gd La O Gd O O O O O O Gd O O O Gd", "tags": "110000110001111101010001101100011000100010010101110001001001010101101000212111222211222212122122111221111212222212121111211221222122111112122111111111111111111111111111111111", "positions_angstrom": [[6.551, 4.952, 12.494], [0.712, 1.251, 9.467], [7.84, 9.416, 5.85], [8.157, 5.403, 7.64], [1.144, 0.239, 6.097], [3.814, 4.537, 5.838], [8.224, 8.872, 12.223], [6.526, 0.92, 9.994], [5.002, 1.686, 6.373], [2.759, 5.348, 6.8], [5.724, 2.92, 5.627], [3.442, 5.063, 19.215], [4.12, 10.056, 9.565], [4.344, 2.46, 11.835], [8.719, 3.706, 11.959], [5.972, 7.413, 12.41], [7.448, 3.324, 9.148], [8.18, 5.144, 12.616], [1.737, 1.59, 8.219], [3.795, 0.907, 11.646], [8.158, 5.497, 6.012], [0.932, 2.723, 5.899], [3.029, 6.828, 6.219], [9.594, 4.825, 9.892], [9.352, 7.798, 11.665], [9.995, 9.21, 8.903], [9.891, 8.405, 10.284], [10.169, 3.881, 11.11], [6.322, 9.556, 6.416], [4.019, 7.942, 6.835], [8.679, 4.283, 8.69], [5.299, 5.806, 10.221], [8.558, 6.393, 11.597], [1.177, 5.092, 6.699], [6.14, 9.698, 8.034], [0.122, 8.522, 5.854], [0.682, 4.554, 12.126], [4.744, 5.787, 8.697], [5.435, 4.437, 6.081], [9.903, 0.354, 8.952], [5.412, 5.962, 11.871], [5.652, 0.36, 5.756], [0.051, 3.935, 6.477], [3.106, 3.254, 12.367], [9.838, 3.474, 7.872], [5.038, 2.956, 10.392], [8.956, 8.503, 7.89], [1.595, 0.241, 10.387], [3.065, 10.222, 10.797], [6.114, 2.372, 9.319], [4.578, 7.365, 8.271], [5.369, 8.294, 6.003], [9.338, 4.465, 5.523], [6.607, 8.802, 11.95], [8.583, 6.984, 5.612], [2.973, 9.179, 6.744], [0.173, 2.473, 10.399], [1.333, 9.26, 6.701], [5.412, 1.902, 7.918], [4.041, 5.79, 12.624], [9.041, 8.372, 6.268], [6.403, 8.855, 10.362], [1.845, 1.586, 6.6], [0.041, 3.145, 15.7], [5.596, 4.886, 7.644], [2.403, 4.951, 16.161], [5.743, 10.038, 9.512], [3.397, 1.702, 6.19], [3.047, 9.004, 11.844], [3.217, 5.222, 8.383], [0.969, 8.95, 8.258], [6.674, 5.241, 5.383], [6.808, 7.15, 24.995], [6.049, 7.208, 17.447], [0.264, 5.412, 25.369], [2.971, 3.547, 15.573], [1.33, 9.663, 18.93], [9.574, 2.017, 21.767], [2.706, 8.908, 25.416], [5.51, 8.9, 25.365], [3.024, 3.653, 23.592], [0.305, 3.664, 23.405], [3.799, 9.041, 21.745], [5.433, -0.604, 18.278], [2.706, 5.402, 25.41], [8.28, 0.154, 23.604], [6.806, 0.151, 24.992], [7.952, 8.904, 25.422], [3.726, 3.497, 20.531], [0.311, 0.155, 23.408], [10.388, -0.197, 15.713], [0.256, 1.915, 25.359], [3.03, 0.153, 23.601], [9.62, 3.551, 19.458], [5.561, 7.145, 23.407], [8.283, 7.158, 23.611], [1.843, -0.332, 15.777], [1.177, 5.596, 20.943], [4.588, 2.41, 19.162], [5.554, 3.65, 23.399], [2.7, 1.907, 25.411], [10.457, 7.83, 12.816], [2.888, 6.484, 20.486], [6.554, 8.076, 20.403], [2.628, 0.259, 21.521], [0.313, 7.169, 23.416], [2.716, 8.563, 14.67], [8.277, 3.659, 23.599], [4.144, 5.402, 23.882], [7.947, 1.904, 25.41], [9.395, 5.408, 23.895], [1.556, 3.656, 24.988], [5.28, 5.528, 18.116], [5.559, 0.146, 23.404], [0.912, 0.422, 20.587], [5.509, 5.396, 25.361], [4.248, 0.938, 17.73], [5.59, 1.885, 16.744], [10.286, 7.144, 21.114], [9.328, 0.199, 20.863], [5.505, 1.903, 25.358], [9.418, 8.893, 21.78], [1.978, 0.879, 17.547], [1.562, 7.158, 24.999], [1.557, 0.157, 24.993], [1.444, 8.078, 20.259], [4.146, 8.903, 23.887], [7.952, 5.401, 25.42], [9.39, 1.908, 23.885], [9.313, 5.385, 21.822], [0.262, 8.916, 25.38], [4.141, 1.904, 23.881], [3.781, 1.818, 21.771], [1.981, 8.704, 17.328], [3.268, -0.104, 19.637], [9.181, 1.594, 15.396], [4.052, 5.374, 21.698], [6.802, 3.652, 24.987], [4.973, 9.111, 20.051], [9.399, 8.908, 23.899], [3.031, 7.156, 23.604], [10.55, 3.754, 21.152], [7.68, 0.604, 19.948], [1.798, 3.071, 20.321], [6.953, 6.11, 21.42], [3.735, 5.852, 16.577], [7.967, 8.429, 18.337], [9.091, 7.363, 16.522], [4.08, 8.149, 16.81], [1.393, 2.888, 13.762], [8.712, 5.539, 14.069], [1.478, 5.66, 14.956], [7.642, 2.712, 14.66], [6.06, 10.056, 12.738], [8.929, 6.942, 19.77], [6.163, 4.782, 19.771], [9.071, 8.701, 14.686], [7.27, 2.611, 18.654], [5.507, 3.491, 15.09], [9.9, 5.373, 15.916], [2.122, 6.888, 12.982], [2.269, 0.883, 14.264], [4.014, 10.191, 13.651], [9.876, 9.741, 19.03], [6.414, 4.404, 17.052], [3.997, 10.27, 16.033], [4.028, 7.606, 19.196], [9.911, 1.678, 13.48], [7.927, 0.084, 14.677], [7.656, 1.434, 12.87], [5.496, 2.233, 12.966], [9.034, 1.862, 17.406], [1.28, 4.814, 17.342], [0.572, 2.76, 17.947]]}, "run_times": ["melt and quench of 2 cells with the learned potential PET-MAD, 64 runs (174 atoms): 2,532 to 4,941 s each on 4 vCPUs (AMD EPYC, Intel Xeon).", "r²SCAN relaxation in VASP, 127 runs (174 atoms): 2,236 to 8,205 s each on 16 vCPUs (AMD EPYC, Intel Xeon).", "HSE06 single point in VASP, 4 runs (174 atoms): 1,864 to 2,504 s each on 16 vCPUs (AMD EPYC, Intel Xeon)."]}